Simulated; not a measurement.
{"formula": "Hg3AsS4Br", "space_group": "P6_3mc", "property": "effective masses", "method": {"name": "r²SCAN without spin–orbit coupling or phonons, as the bare bands' conductivity masses, averaged over each edge's carriers at 300 K", "program": "The DFT code and BoltzTraP2 26.3.1", "known_error": "In our tests against HSE06 with spin–orbit coupling, r²SCAN's mean masses were 8% off for the electrons of 12 semiconductors and 13% off for the holes of nine, which were mostly too light."}, "notes": ["A carrier's mass is the harmonic mean over directions.", "The distance to the next band is the least at one k-point, among the states within 0.1 eV of the edge.", "Coordinates of k are in the reciprocal axes of the conventional cell.", "The remaining notes are on the crystal's structure and ground state.", "The gap in r²SCAN is typically 20 to 30% too narrow, by our tests."], "structure": {"cell": {"a": 7.505, "c": 9.626}, "sites": [["Hg", "6c", 0.496, 0.504, 0], ["As", "2a", 0, 0, 0.0128], ["S", "2b", "1/3", "2/3", 0.1328], ["S", "6c", 0.1492, 0.8508, 0.3874], ["Br", "2b", "1/3", "2/3", 0.7174]], "relaxed_in": "r²SCAN", "starting_structure": "a measured one from the Crystallography Open Database"}, "values": {"electron_mass_mₑ": 0.37, "electron_masses_by_direction_mₑ": {"in the ab plane": 0.26, "along c": 1.9}, "electron_density_of_states_mass_mₑ": 0.68, "effective_density_of_conduction_states_at_300_K_per_cm3": 1.4e+19, "conduction_bottom_at": "near k = (0, 0, 0.13)", "distance_to_the_next_conduction_band_eV": 0.45, "hole_mass_mₑ": 1.9, "hole_masses_by_direction_mₑ": {"in the ab plane": 11, "along c": 0.74}, "hole_density_of_states_mass_mₑ": 7.0, "effective_density_of_valence_states_at_300_K_per_cm3": 4.6e+20, "valence_top_at": "near k = (0.28, 0.17, 0)", "distance_to_the_next_valence_band_eV": 0.24}, "ground_state": {"method": "r²SCAN", "program": "dft", "energy_above_hull_meV_per_atom": 8, "magnetic_order": "none"}, "run_times": {"this_property": ["r²SCAN single point with band energies, 2 runs (18 atoms, 3×3×3 k-mesh): 17 s (bands at 2 k-points) and 32 s (bands at 21 k-points) on 4 vCPUs (AMD EPYC).", "r²SCAN single point with band energies, 5 runs (18 atoms, 3×3×3 k-mesh): from 20 s (bands at 31 k-points) to 78 s (bands at 320 k-points) on 16 vCPUs (AMD EPYC), summing to 4.2 min.", "BoltzTraP2, band interpolation and Boltzmann transport (18 atoms, 8 bands, 384 irreducible k-points): 19 s on 4 vCPUs (AMD EPYC).", "Together these used 72 vCPU-minutes."]}}